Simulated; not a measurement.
{"formula": "TiSnO3", "space_group": "R-3", "property": "point defect", "of": {"defect": "Ti on Sn's site"}, "method": {"name": "HSE06 supercell at one k-point, with the atoms held where r²SCAN+rVV10 left them after a search in PBEsol, and corrected for its size", "program": "VASP 6.6.1, with our DFT code for the band gap and the permittivities, and pydefect 0.10.1 for the correction"}, "notes": ["Charges from +2 to −2 were calculated, in a supercell of 60 atoms whose images lie 10.1 Å apart. There, at one mean-value k-point, away from Γ, VASP relaxed 16 defect structures with PBEsol, and then, with r²SCAN+rVV10, the best at each charge that the defect held. A relaxation stops, often at its first step in the second functional, once it is predicted to gain under 4 meV more in the first or 8 meV in the second, and that gain is counted. One that runs out of steps may have up to 50 meV left. The size correction (after Kumagai and Oba) uses a static permittivity of 10 to 30 by axis.", "Where Ti has a partly filled d or f shell, its levels are less sure, since its structures and spins come from semilocal functionals, and a hybrid too can misplace such a shell.", "Only the nearest neighbours are listed, so longer bonds may be left out.", "The remaining notes are on the crystal's structure and ground state.", "The gap in r²SCAN+rVV10 is typically 20 to 30% too narrow, by our tests."], "caution": "Some of these results are doubtful; see the notes after them.", "structure": {"cell": {"a": 5.061, "c": 20.541}, "sites": [["Ti", "6c", 0, 0, 0.1701], ["Sn", "6c", 0, 0, 0.393], ["O", "18f", 0.0012, 0.3554, 0.5519]], "relaxed_in": "r²SCAN+rVV10", "starting_structure": "a calculated one from the Materials Project"}, "values": {"host_band_gap_eV": 1.89, "stable_charges": [2, 1, 0], "further_charges_may_be_stable": true, "transition_levels": [{"charges": "+2/+1", "above_valence_band_eV": 1.25, "below_conduction_band_eV": 0.64}, {"charges": "+1/0", "above_valence_band_eV": null, "below_conduction_band_eV": null}]}, "ground_state": {"method": "r²SCAN+rVV10", "program": "our DFT code", "energy_above_hull_meV_per_atom": 27, "magnetic_order": "none"}, "notes_on_the_results": {"notes": ["VASP then ran HSE06 on three of the defect's structures and on the perfect cell, with the atoms held. Those are the states that were stable in r²SCAN or might become so, with any other spin that lay lowest in PBEsol but that neither of the two could hold, and the hybrid hasn't tested any other charge. The valence-band top is the perfect cell's highest level, moved by r²SCAN's step from its k-point to the true top, and the gap of 1.9 eV is HSE06's by our DFT code. These values leave out spin–orbit coupling, which hardly changes the ground state's gap.", "As the Fermi level rises through the gap, the defect's charge goes from +2 to +1, then 0. (+2/+1) lies 1.25 eV above the valence-band top and 0.64 eV below the conduction-band bottom. (+1/0) isn't settled: at a charge of 0, a further electron may well be held like the one before it, but this method can't show by how much. It isn't known whether the defect can turn negative.", "Counting from the valence-band top, the study from r²SCAN+rVV10's energies, in the same gap, has (+2/+1) at 1.28 eV; (+1/0) not settled. That study's energy at a charge of +1 isn't plain r²SCAN's, whose self-interaction tends to spread a carrier. The trapped electron's energy is taken from its orbital, as calculated in the same structure without that carrier.", "At a charge of +2, it has 6 O at 1.85 to 2.16 Å, where Sn had 3 O at 2.12 Å, and lies 1.6 Å off the site. At a charge of +1, with one unpaired electron and 78% of the atoms' spin on one Ti, it has 6 O at 1.87 to 2.16 Å, where Sn had 3 O at 2.12 Å, and lies 1.6 Å off the site.", "With self-interaction taken out, the study in r²SCAN traps an electron 0.61 eV from the conduction-band bottom, at a charge of +1. Methods can differ by half an eV or more on such a carrier, even on one structure."], "on_the_method": {"known_error": "This sort of defect wasn't checked systematically, but donors' levels deeper than 0.1 eV were 0.3 eV from measured ones on average, and anion vacancies' 0.5 eV."}}, "run_times": {"this_property": ["Our DFT code, r²SCAN single point, 2 runs (10 atoms): 6 s (81 k-points) and 10 s (256 k-points) on 4 vCPUs (AMD EPYC).", "Our DFT code, r²SCAN single point with band energies, 3 runs (10 atoms, 81 k-points): from 8 s (bands at 33 k-points) to 10 s (bands at 69 k-points) on 4 vCPUs (AMD EPYC), summing to 26 s.", "Our DFT code, HSE06 single point with band energies (10 atoms, 108 k-points, bands at 2 k-points): 52 s on 16 vCPUs (Intel Xeon).", "Our DFT code, r²SCAN single point with band energies (10 atoms, 196 k-points, bands at 4 k-points): 5 s on 4 vCPUs (AMD EPYC 9R45).", "Our DFT code, r²SCAN DFPT Γ-point phonons, permittivity and Born charges with their ground state (10 atoms, 108 k-points, further k-points of its own for the field's response): 67 s on 4 vCPUs (Intel Xeon 6975P-C).", "pydefect, finite-size charge corrections, 22 runs: 2 to 4 s each on 4 vCPUs, summing to 48 s.", "Its runs, timed or not, include those on the perfect crystal, and the semilocal search for the defect's structures."]}}